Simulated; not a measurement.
{"formula": "YNiRhSn", "space_group": "F-43m", "property": "Bader charges", "method": {"name": "r²SCAN, with Bader's analysis of the density", "program": "our DFT code", "known_error": "In our tests on over 100 crystals, our DFT code's and VASP's mean charges of an element differed by 0.01 e in the median, and by about 0.3 e at most, in perchlorates, where our DFT code's match a calculation with all the electrons."}, "notes": ["A Bader charge is not an oxidation state: in a salt it's usually smaller, and in an alloy it also counts how the atoms share the space.", "Our own script averages the atoms' charges, and gives any maximum of the density on a bond between two like atoms of a non-metal or metalloid to those atoms.", "Electrons between the atoms, as in an electride, count as an atom's unless the density has a maximum there.", "The values leave out spin–orbit coupling."], "caution": "The crystal's structure or ground state is in some doubt; see the notes after the results.", "values": {"mean_charges_e": {"Y": 1.61, "Ni": -0.48, "Rh": -1.14, "Sn": 0.01}, "mean_basin_volumes_Å3": {"Y": 13.6, "Ni": 15.6, "Rh": 20.7, "Sn": 20.1}}, "structure": {"cell": {"a": 6.542}, "sites": [["Y", "4a", 0, 0, 0], ["Ni", "4c", 0.25, 0.25, 0.25], ["Rh", "4d", 0.75, 0.75, 0.75], ["Sn", "4b", 0.5, 0.5, 0.5]], "relaxed_in": "r²SCAN", "starting_structure": "a calculated one from the Open Quantum Materials Database"}, "ground_state": {"method": "r²SCAN", "program": "our DFT code", "energy_above_hull_meV_per_atom": 131, "magnetic_order": "antiferromagnetic"}, "notes_on_the_results": {"notes": ["The remaining notes are on the crystal's structure and ground state.", "Only some starts reach its moments, and DFT often gives such a metal moments that the real one lacks, so this one's may not be real."]}, "run_times": {"this_property": ["Our DFT code, r²SCAN single point with Bader charges (8 atoms, 1,728 k-points, spin-polarised): 66 s on 16 vCPUs (Intel Xeon)."]}}